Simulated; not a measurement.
{"formula": "K2NaBrF2", "space_group": "P4/mmm", "property": "effective masses", "method": {"name": "r²SCAN without spin–orbit coupling or phonons, as the bare bands' conductivity masses, averaged over each edge's carriers at 300 K", "program": "The DFT code and BoltzTraP2 26.3.1", "known_error": "In our tests against HSE06 with spin–orbit coupling, r²SCAN's mean masses were 8% off for the electrons of 12 semiconductors and 13% off for the holes of nine, which were mostly too light."}, "notes": ["A carrier's mass is the harmonic mean over directions.", "The distance to the next band is the least at one k-point, among the states within 0.1 eV of the edge.", "Values are capped at 50 mₑ. A heavier mass is only rough, and the interpolation's noise can make it far too light.", "The remaining notes are on the crystal's structure and ground state.", "The gap of a halide in r²SCAN is typically 25 to 35% too narrow, by our tests."], "caution": "Some of these results are doubtful; see the notes after them.", "structure": {"cell": {"a": 4.336, "c": 6.77}, "sites": [["K", "2g", 0, 0, 0.2381], ["Na", "1c", 0.5, 0.5, 0], ["Br", "1d", 0.5, 0.5, 0.5], ["F", "2f", 0, 0.5, 0]], "relaxed_in": "r²SCAN", "starting_structure": "a calculated one from the Alexandria database"}, "values": {"electron_mass_mₑ": 0.46, "electron_masses_by_direction_mₑ": {"in the ab plane": 0.44, "along c": 0.49}, "electron_density_of_states_mass_mₑ": 0.45, "effective_density_of_conduction_states_at_300_K_per_cm3": 7.6e+18, "conduction_bottom_at": "Γ", "distance_to_the_next_conduction_band_eV": 1.83, "hole_mass_mₑ": 2.5, "hole_masses_by_direction_mₑ": {"in the ab plane": 1.6, "along c": "over 50"}, "hole_density_of_states_mass_mₑ": 12, "effective_density_of_valence_states_at_300_K_per_cm3": 1.1e+21, "valence_top_at": "X", "distance_to_the_next_valence_band_eV": 0.0}, "ground_state": {"method": "r²SCAN", "program": "dft", "energy_above_hull_meV_per_atom": 33, "magnetic_order": "none"}, "notes_on_the_results": {"notes": ["Holes, whose edge lies at X: 1.64 mₑ in the ab plane and 130 along c, with a harmonic mean of 2.45. Their density-of-states mass, with all bands and valleys, is 12.1 mₑ. At the edge's own wavevector, the next band lies 0.40 eV lower. Among the states within 0.1 eV of the edge, that vertical distance falls to zero.", "With spin–orbit coupling the valence top is at Γ, so the holes' masses may differ from these."]}, "run_times": {"this_property": ["r²SCAN single point with band energies, 4 runs (6 atoms, 64 k-points): from 9 s (bands at 50 k-points) to 17 s (bands at 228 k-points) on 4 vCPUs (Intel Xeon), summing to 48 s.", "r²SCAN single point with band energies, 2 runs (6 atoms, 64 k-points, bands at 320 k-points): 7 to 9 s each on 16 vCPUs (Intel Xeon).", "BoltzTraP2, band interpolation and Boltzmann transport (6 atoms, 4 bands, 504 irreducible k-points): 23 s on 4 vCPUs (AMD EPYC).", "Together these used 9.0 vCPU-minutes."]}}